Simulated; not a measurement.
{"material": "amorphous Ta₂O₅", "defect": "Cr in place of Ta", "method": "These results are calculated by density functional theory, in the hybrid HSE06 unless a key names another functional. The film is modelled by 6 periodic cells, with no surface, which were chosen from 8 for a low energy and a wide gap. First the learned potential PET-MAD-S 1.6 quenched them from the melt at about 70 K/ps, with springs to keep hot anions from pairing. r²SCAN then aged each by keeping whichever of over 100 local disturbances lowered it, and r²SCAN+rVV10 relaxed it to zero stress. Plain r²SCAN then relaxed its atoms once more. Each site is a random Ta atom of a cell. The film only relaxes about the defect, and isn't melted or annealed with it, so an impurity that was there during growth may be bonded otherwise. Our plane-wave PAW DFT code relaxed each charge at fixed volume and spin, first in r²SCAN (500 eV) from distorted starts and from the neighbouring charges' structures, and then in HSE06 (450 eV) from the best of those, at Γ. Spin–orbit coupling and zero-point motion are left out. Charged cells have Kumagai and Oba's correction, and vertical levels that of Gake et al., both in our own code, with the film's dielectric constants from perturbation theory in r²SCAN, at Γ in one to three of its cells. A carrier that is trapped away from the defect gets a point charge of its own, even in a neutral cell. Where such a neutral has one pair and no spin, the defect's point charge is shifted by the dipole of the ions' moves. With a distant carrier the correction is rough, and can be off by more than the error stated below.", "known_error": "In our tests, mostly on vacancies, H and main-group guests in oxides and nitrides, a site's thermodynamic level in HSE06 moved by 0.05 eV in VASP at the same structures (root mean square), by 0.2 in a cell four times as large, and by 0.2 with 60% more starts, which moved a mean of six sites by 0.1. Most hardly moved, and a few by 1 eV or more. Those starts moved HSE06's vertical levels by 0.4 eV, and formation energies in both HSE06 and r²SCAN by 0.2, apart from two sites in Si₃N₄. Where we compared them, HSE06's gaps of such cells lay from about 1.5 eV under measured ones (SiO₂ and AlN) to about 1 over (Nb₂O₅), so whether a level near an edge is in a real film's gap isn't settled.", "check_against_measurements": "In HSE06, eleven vertical levels in amorphous oxides were 0.9 eV from measured absorption, photoemission and detrapping energies (root mean square), which misses our bar of 0.6, though an absorption also has the attraction that these leave out. The error in a change was 1.2 eV, against 2.1 for predicting none. HSE06's thermodynamic levels in two silicate glasses failed against redox potentials in melts: under 80% of pairs were in order, and changes were worse than predicting none. A melt compensates each charge and these cells don't, and the errors follow the defect's charge, by about 1 eV for each unit.", "definitions": "A level is the Fermi level at which two relaxed charges are equal in energy, whatever barrier lies between them. A vertical level keeps the atoms of its first charge, and has no attraction between electron and hole. Each method's edges are its own highest filled and lowest empty levels of the same cell with nothing added. They can be tail states, and they and the film's own traps can lie on the miscoordinated atoms that a fast quench leaves. U is the level at which a charge gains an electron less that at which it loses one. It is given only at sites where every carrier is on or beside the defect, and the spin on the Cr changes in both steps with no bond between anions made or broken, so its mean needn't be the difference of the mean levels. A carrier counts as spread if under about half of it lies in a sphere of 15 atoms' volume. So small a cell can't hold a shallow, hydrogen-like state. A state with no unpaired electron is spin-restricted. Some vertical levels' final states were also tried with two unpaired electrons, of parallel or opposed spins, and the lowest that is on or beside the defect counts. Each method has its own state of each charge, which is the lowest that it found before any correction, except that one with a spread carrier has to be 0.7 eV lower to count, and one with a carrier trapped elsewhere 0.5 eV. Charges that weren't tried can be lower, as the film itself can trap further carriers. A bond is any contact within 0.45 Å of the covalent radii's sum that no third atom bridges at over 80°. But two cations, or two anions, that have two N or O neighbours in common count as bonded only if they share a filled orbital near the gap. Formation energies have the Fermi level at the method's own valence edge, and exchange atoms with bcc Cr and bcc Ta. They leave out what the glass itself gained, where undoing the defect shows a gain. If the Cr held all the change, its formal valence would be the charge plus 5.", "charges_tried": ["+1", "0", "−1", "−2", "−3"], "sites": 6, "levels": [{"charges": "+1/0", "above_valence_edge_in_hse06_ev": null, "below_conduction_edge_in_hse06_ev": null, "above_valence_edge_by_site_in_hse06_ev": [null, 1.54, 0.99, 1.95, 1.68, null], "above_valence_edge_in_r2scan_ev": null, "notes_on_hse06": ["At 2 of the 6 sites there is no value, as at charge +1 two holes may do better in the bond that they make in the cell with nothing added, which the search didn't settle."]}, {"charges": "0/−1", "above_valence_edge_in_hse06_ev": {"mean": 1.92, "standard_deviation": 0.2, "sites": 6}, "below_conduction_edge_in_hse06_ev": {"mean": 2.97, "standard_deviation": 0.14, "sites": 6}, "above_valence_edge_by_site_in_hse06_ev": [1.86, 1.72, 1.91, 2.25, 2.03, 1.73], "above_valence_edge_in_r2scan_ev": {"mean": 1.53, "standard_deviation": 0.17, "sites": 6}}, {"charges": "−1/−2", "above_valence_edge_in_hse06_ev": {"mean": 2.28, "standard_deviation": 0.36, "sites": 6}, "below_conduction_edge_in_hse06_ev": {"mean": 2.6, "standard_deviation": 0.37, "sites": 6}, "above_valence_edge_by_site_in_hse06_ev": [2.57, 1.94, 1.9, 2.1, 2.39, 2.81], "above_valence_edge_in_r2scan_ev": {"mean": 1.9, "standard_deviation": 0.35, "sites": 6}}, {"charges": "−2/−3", "above_valence_edge_in_hse06_ev": {"mean": 3.95, "standard_deviation": 0.35, "sites": 6}, "below_conduction_edge_in_hse06_ev": {"mean": 0.94, "standard_deviation": 0.41, "sites": 6}, "above_valence_edge_by_site_in_hse06_ev": [4.21, 4.38, 4.13, 3.59, 3.52, 3.87], "above_valence_edge_in_r2scan_ev": {"mean": 3.45, "standard_deviation": 0.35, "sites": 6}}, {"charges": "0/−2", "above_valence_edge_in_hse06_ev": {"mean": 2.1, "standard_deviation": 0.18, "sites": 6}, "below_conduction_edge_in_hse06_ev": {"mean": 2.78, "standard_deviation": 0.16, "sites": 6}, "above_valence_edge_by_site_in_hse06_ev": [2.21, 1.83, 1.9, 2.17, 2.21, 2.27], "above_valence_edge_in_r2scan_ev": {"mean": 1.71, "standard_deviation": 0.18, "sites": 6}}], "vertical_levels": [{"from_charge": "+1", "to_charge": "0", "above_valence_edge_in_hse06_ev": null, "below_conduction_edge_in_hse06_ev": null, "above_valence_edge_by_site_in_hse06_ev": [null, 3.62, 2.39, 3.72, 3.11, null], "notes_on_hse06": ["At 2 of the 6 sites there is no value, as a carrier lay away from the defect, the orbital nearest the gap wasn't the defect's, the changed state wasn't found on it, a calculation failed, or a relaxed state is in doubt. Any mean leaves such sites out."]}, {"from_charge": "0", "to_charge": "+1", "above_valence_edge_in_hse06_ev": {"mean": 0.04, "standard_deviation": 0.2, "sites": 6}, "below_conduction_edge_in_hse06_ev": {"mean": 4.85, "standard_deviation": 0.13, "sites": 6}, "above_valence_edge_by_site_in_hse06_ev": [-0.14, -0.06, -0.14, 0.3, 0.26, 0.0], "notes_on_hse06": ["At 3 of the 6 sites it lies within the valence band."]}, {"from_charge": "0", "to_charge": "−1", "above_valence_edge_in_hse06_ev": {"mean": 3.45, "standard_deviation": 0.36, "sites": 6}, "below_conduction_edge_in_hse06_ev": {"mean": 1.44, "standard_deviation": 0.34, "sites": 6}, "above_valence_edge_by_site_in_hse06_ev": [3.82, 3.08, 3.45, 3.66, 3.72, 2.95]}, {"from_charge": "−1", "to_charge": "0", "above_valence_edge_in_hse06_ev": {"mean": 0.54, "standard_deviation": 0.17, "sites": 6}, "below_conduction_edge_in_hse06_ev": {"mean": 4.34, "standard_deviation": 0.09, "sites": 6}, "above_valence_edge_by_site_in_hse06_ev": [0.43, 0.45, 0.36, 0.85, 0.54, 0.62]}, {"from_charge": "−1", "to_charge": "−2", "above_valence_edge_in_hse06_ev": {"mean": 4.05, "standard_deviation": 0.56, "sites": 6}, "below_conduction_edge_in_hse06_ev": {"mean": 0.84, "standard_deviation": 0.49, "sites": 6}, "above_valence_edge_by_site_in_hse06_ev": [4.12, 3.32, 3.51, 4.83, 4.08, 4.4]}, {"from_charge": "−2", "to_charge": "−1", "above_valence_edge_in_hse06_ev": {"mean": 0.93, "standard_deviation": 0.36, "sites": 6}, "below_conduction_edge_in_hse06_ev": {"mean": 3.96, "standard_deviation": 0.39, "sites": 6}, "above_valence_edge_by_site_in_hse06_ev": [1.2, 0.87, 0.53, 0.51, 1.06, 1.4]}, {"from_charge": "−2", "to_charge": "−3", "above_valence_edge_in_hse06_ev": {"mean": 5.27, "standard_deviation": 0.1, "sites": 4}, "below_conduction_edge_in_hse06_ev": {"mean": -0.36, "standard_deviation": 0.14, "sites": 4}, "above_valence_edge_by_site_in_hse06_ev": [5.26, null, null, 5.28, 5.15, 5.4], "notes_on_hse06": ["At 4 of the 6 sites it lies within the conduction band.", "At 2 of the 6 sites there is no value, as a carrier lay away from the defect, the orbital nearest the gap wasn't the defect's, the changed state wasn't found on it, or a calculation failed. Any mean leaves such sites out."]}, {"from_charge": "−3", "to_charge": "−2", "above_valence_edge_in_hse06_ev": {"mean": 2.26, "standard_deviation": 0.41, "sites": 6}, "below_conduction_edge_in_hse06_ev": {"mean": 2.63, "standard_deviation": 0.49, "sites": 6}, "above_valence_edge_by_site_in_hse06_ev": [2.84, 2.33, 2.5, 1.68, 1.9, 2.29]}], "u_by_charge_in_hse06_ev": {"0": null, "−1": {"mean": 0.37, "standard_deviation": 0.46, "sites": 6}, "−2": {"mean": 1.66, "standard_deviation": 0.56, "sites": 6}}, "states_in_hse06": [{"charge": "+1", "sites_where_it_is_the_lowest_of_the_charges_tried_somewhere_in_the_gap": 4, "sites_where_the_lowest_charge_is_unknown_as_one_has_no_energy": 2, "sites_by_unpaired_electrons": null, "bonds_of_the_added_Cr": null, "formation_energy_in_r2scan_ev": null}, {"charge": "0", "sites_by_where_its_carriers_lie": {"on or beside the defect": 6}, "sites_where_it_is_the_lowest_of_the_charges_tried_somewhere_in_the_gap": 4, "sites_where_the_lowest_charge_is_unknown_as_one_has_no_energy": 2, "sites_by_unpaired_electrons": {"1": 6}, "sites_by_element_with_most_spin": {"Cr": 6}, "spin_on_the_added_Cr_where_the_state_has_unpaired_electrons": {"mean": 1.08, "standard_deviation": 0.06, "sites": 6}, "bonds_of_the_added_Cr": {"O": {"mean_number": 5.0, "mean_length_angstrom": 1.82}}, "formation_energy_in_r2scan_ev": {"mean": 4.88, "standard_deviation": 0.32, "sites": 6}}, {"charge": "−1", "sites_by_where_its_carriers_lie": {"on or beside the defect": 6}, "sites_where_it_is_the_lowest_of_the_charges_tried_somewhere_in_the_gap": 2, "sites_where_the_lowest_charge_is_unknown_as_one_has_no_energy": 2, "sites_by_unpaired_electrons": {"2": 6}, "sites_by_element_with_most_spin": {"Cr": 6}, "spin_on_the_added_Cr_where_the_state_has_unpaired_electrons": {"mean": 1.92, "standard_deviation": 0.05, "sites": 6}, "bonds_of_the_added_Cr": {"O": {"mean_number": 5.2, "mean_length_angstrom": 1.88}}, "formation_energy_in_r2scan_ev": {"mean": 6.41, "standard_deviation": 0.37, "sites": 6}}, {"charge": "−2", "sites_by_where_its_carriers_lie": {"on or beside the defect": 6}, "sites_where_it_is_the_lowest_of_the_charges_tried_somewhere_in_the_gap": 4, "sites_where_the_lowest_charge_is_unknown_as_one_has_no_energy": 2, "sites_by_unpaired_electrons": {"3": 6}, "sites_by_element_with_most_spin": {"Cr": 6}, "spin_on_the_added_Cr_where_the_state_has_unpaired_electrons": {"mean": 2.78, "standard_deviation": 0.04, "sites": 6}, "bonds_of_the_added_Cr": {"O": {"mean_number": 5.3, "mean_length_angstrom": 1.97}}, "formation_energy_in_r2scan_ev": {"mean": 8.31, "standard_deviation": 0.21, "sites": 6}}, {"charge": "−3", "sites_by_where_its_carriers_lie": {"on or beside the defect": 6}, "sites_where_it_is_the_lowest_of_the_charges_tried_somewhere_in_the_gap": 4, "sites_where_the_lowest_charge_is_unknown_as_one_has_no_energy": 2, "sites_by_unpaired_electrons": {"4": 6}, "sites_by_element_with_most_spin": {"Cr": 6}, "spin_on_the_added_Cr_where_the_state_has_unpaired_electrons": {"mean": 3.67, "standard_deviation": 0.03, "sites": 6}, "bonds_of_the_added_Cr": {"O": {"mean_number": 4.8, "mean_length_angstrom": 2.07}}, "formation_energy_in_r2scan_ev": {"mean": 11.76, "standard_deviation": 0.23, "sites": 6}}], "film": {"cells": 6, "atoms_in_a_cell": {"O": 75, "Ta": 30}, "atoms_of_all_its_cells_by_number_of_bonds_in_r2scan": {"O": {"2": 305, "3": 144, "4": 1}, "Ta": {"4": 2, "5": 50, "6": 109, "7": 18, "8": 1}}, "density_in_r2scan_rvv10_g_per_cm3": 7.66, "static_dielectric_constant_in_r2scan": 22.49, "electronic_dielectric_constant_in_r2scan": 4.44, "gap_in_hse06_ev": 4.88, "gap_in_r2scan_ev": 3.78, "cells_found_to_trap_one_hole_stably_with_nothing_added_in_hse06": "6 of 6", "level_of_that_hole_above_valence_edge_in_hse06_ev": {"mean": 1.01, "standard_deviation": 0.08, "sites": 6}, "cells_found_to_trap_one_electron_stably_with_nothing_added_in_hse06": "6 of 6", "level_of_that_electron_above_valence_edge_in_hse06_ev": {"mean": 4.6, "standard_deviation": 0.14, "sites": 6}}, "run_times": ["a batch of r²SCAN relaxations in our DFT code, 160 runs (105 atoms): 13 to 548 s each on 16 vCPUs (AMD EPYC, Intel Xeon).", "a batch of HSE06 relaxations in our DFT code, 42 runs (105 atoms): 45 to 602 s each on 16 vCPUs (AMD EPYC).", "a batch of HSE06 single points in our DFT code, 6 runs (105 atoms): 621 to 1,042 s each on 16 vCPUs (AMD EPYC).", "a further HSE06 single point in our DFT code, 10 runs (105 atoms): 197 to 618 s each on 8 vCPUs (Intel Xeon).", "a further HSE06 single point in our DFT code, with no result, 3 runs (105 atoms): 2 to 7 s each on 8 vCPUs (Intel Xeon)."]}